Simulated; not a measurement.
{"formula": "Sr3YCr2O8", "space_group": "P1", "property": "magnetic ordering temperature, exchange couplings and magnons", "method": {"name": "r²SCAN linear response, with a classical Monte Carlo", "program": "The DFT code and UppASD 6.0.2"}, "notes": ["These values belong to the calculated collinear order, which may well not be the real one, and another order would have others.", "The spins are turned slightly, with all the electrons free to relax, and the energy is mapped on E = −Σ J e·e over pairs of unit vectors, so a positive J favours parallel spins.", "The magnons are from linear spin-wave theory without anisotropy.", "The response leaves out the U with which the crystal was relaxed.", "The Curie–Weiss temperature is much rougher than an ordering temperature, and can have the wrong sign where couplings compete.", "A coupling's neighbours are the number of such pairs that an atom of its first site has, on average.", "An element's sites are numbered as they come in the structure.", "The remaining notes are on the crystal's structure and ground state.", "In our tests on oxides, the gap in r²SCAN with a U missed measured ones by 0.5 eV on average, and was about as often too wide as too narrow.", "r²SCAN+U can choose the wrong magnetic order, or give one to a crystal that really has none.", "With a U, an order of the d orbitals can distort a crystal far more than it really does."], "caution": "Some of these results are doubtful; see the notes after them.", "structure": {"cell": {"a": 5.42, "b": 5.421, "c": 6.686, "alpha": 66.14, "beta": 89.57, "gamma": 88.84}, "sites": [["Sr", "1a", 0, 0, 0], ["Sr", "1a", 0.0037, 0.7144, 0.5752], ["Sr", "1a", 0.5031, 0.5035, 0.9953], ["Y", "1a", 0.476, 0.1929, 0.5604], ["Cr", "1a", 0.5024, 0.858, 0.285], ["Cr", "1a", 0.9996, 0.3604, 0.2843], ["O", "1a", 0.0506, 0.1868, 0.6073], ["O", "1a", 0.2512, 0.1206, 0.2735], ["O", "1a", 0.2572, 0.5997, 0.2906], ["O", "1a", 0.4859, 0.7374, 0.6054], ["O", "1a", 0.5169, 0.0322, 0.93], ["O", "1a", 0.7458, 0.5758, 0.3173], ["O", "1a", 0.7468, 0.1077, 0.3], ["O", "1a", 0.9875, 0.5191, 0.976]], "relaxed_in": "r²SCAN+U (U = 1 eV on Cr)", "starting_structure": "a guess, made by putting other elements into a known structure and scaling its cell"}, "values": {"neel_temperature_K": 63, "mean_field_temperature_K": 179, "curie_weiss_temperature_K": -142, "model_keeps_the_order": true, "magnon_bandwidth_meV": 53, "fastest_magnon_speed_km_per_s": 20, "slowest_magnon_speed_km_per_s": 2.5, "mean_spins_with_what_they_induce_μB": {"Cr2": 2.14, "Cr1": 2.78}, "chief_couplings": [{"pair": "Cr2–Cr1", "distance_Å": 3.78, "neighbours": 1, "spins": "parallel", "J_meV": 8.2}, {"pair": "Cr2–Cr1", "distance_Å": 3.81, "neighbours": 1, "spins": "parallel", "J_meV": -6.5}, {"pair": "Cr2–Cr1", "distance_Å": 3.87, "neighbours": 2, "spins": "opposed", "J_meV": -20.2}, {"pair": "Cr2–Cr1", "distance_Å": 6.69, "neighbours": 2, "spins": "parallel", "J_meV": 0.14}, {"pair": "Cr2–Cr1", "distance_Å": 6.69, "neighbours": 1, "spins": "opposed", "J_meV": 0.06}, {"pair": "Cr2–Cr1", "distance_Å": 6.69, "neighbours": 1, "spins": "opposed", "J_meV": 0.0}, {"pair": "Cr1–Cr1", "distance_Å": 5.42, "neighbours": 2, "spins": "opposed", "J_meV": -1.1}, {"pair": "Cr1–Cr1", "distance_Å": 5.42, "neighbours": 2, "spins": "opposed", "J_meV": -0.6}, {"pair": "Cr1–Cr1", "distance_Å": 7.59, "neighbours": 2, "spins": "parallel", "J_meV": 1.1}]}, "ground_state": {"method": "r²SCAN+U", "program": "dft", "energy_above_hull_meV_per_atom": 15, "magnetic_order": "antiferromagnetic", "kind_of_order_is_decided_in_this_method": false}, "notes_on_the_results": {"notes": ["In this calculation it is an insulator, with a gap of 0.12 eV. That is judged on a k-mesh, between whose points so narrow a gap may close.", "All of one atom's couplings add up to: Cr2 +44.2, Cr1 +48.2 meV. In such a sum each counts as positive where it favours this order. The model fades them out between 7 and 14 Å, and each sum is of the faded ones, though the chief couplings are given whole. In the model, parallel spins lie 42 meV per spin above this order, with the structure held.", "In the model this order is stable against every small turn, so no spiral, canting or other order lies lower.", "In one direction its order has next to no stiffness, since its layers or chains are hardly coupled or since couplings cancel, and a lone layer or chain of such spins never quite orders. So the Monte Carlo's figure is only an estimate: the temperature at which the order spreads across the finite sample that was simulated, or across one of its layers. Whether and where the real crystal orders would depend on its anisotropy and on quantum fluctuations, which are left out.", "The response is on a k-mesh of 280 points, with a smearing of 0.1 eV. The DFT code warned that this smearing is too wide for a gap on that mesh, so the couplings may be far from those at 0 K.", "With the same couplings, quantum spins that all had one S would have mean-field and Curie–Weiss temperatures (S + 1)/S times as large as these classical ones. But the model's moments differ in size, and if the real spins do too, no such factor holds.", "For Cr, Mn, Fe and Ni, r²SCAN's couplings are usually too strong (judging by Alaei et al., arXiv:2504.15764). Classical spins order too low, which partly hides that in the temperature.", "The remaining notes are on the crystal's structure and ground state.", "The crystal's relaxation began in space group Amm2 with 14 atoms in the primitive cell, and didn't keep that symmetry.", "The magnetic order is undecided, since the lowest states are too close to rank with confidence.", "The gap depends on the order: in r²SCAN+U and on the same k-points, another state, with a net moment of 1.0 μB per formula unit, has a gap that is 0.07 eV wider."]}, "run_times": {"this_property": ["r²SCAN single point (28 atoms, 48 k-points, spin-polarised, light settings): 46 s on 16 vCPUs (AMD EPYC).", "r²SCAN single point with exchange couplings (28 atoms, 280 k-points, spin-polarised): 1.7 h on 60 vCPUs (Intel Xeon).", "UppASD, classical Heisenberg Monte Carlo temperature scan with the model's ground state and spin waves (4 spins and 252 couplings per cell, supercells of some thousands of spins): 3.7 min on 2 vCPUs (AMD EPYC).", "Together these used 104 vCPU-hours."]}}